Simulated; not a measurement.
{"formula": "PbMgNiF6", "space_group": "P-31c", "property": "magnetic ground state among collinear orders", "method": {"name": "r²SCAN+U (U = 2.4 eV on Ni)", "program": "dft", "known_error": "On oxides and halides with a U in our tests, it told rightly whether a magnet has a net moment or is an antiferromagnet in 158 of 184, missed measured ordered moments by 0.3 μB on average, and gave an order to 10 of 11 that really have none. Its competing phases and elements may have used any of our builds. Put on one zero, their energies agreed within 0.13 meV per atom in nine of ten, but about one magnetic run in fifty ended in another state."}, "notes": ["The moments are spins alone, and a site's is that within a sphere whose radius is about 0.4 of its atom's shortest bond.", "The values with spin–orbit coupling rest on a further run, with no atom moved and the spins started along c. All the others leave it out.", "In our tests on five chlorides and bromides, the gap in r²SCAN with a U was up to 1.5 eV too narrow. We have tested no fluoride, whose gap may be several eV too narrow.", "With spin–orbit coupling a gap in r²SCAN+U is usually too narrow, so it needn't be nearer the real one than the gap without."], "caution": "Some of these results are doubtful; see the notes after them.", "structure": {"cell": {"a": 5.27, "c": 10.515}, "sites": [["Pb", "2b", 0, 0, 0], ["Mg", "2c", "1/3", "2/3", 0.25], ["Ni", "2d", "2/3", "1/3", 0.25], ["F", "12i", 0.0031, 0.3702, 0.1458]], "relaxed_in": "r²SCAN+U (U = 2.4 eV on Ni)", "starting_structure": "a calculated one from the Alexandria database"}, "values": {"magnetic_order": "antiferromagnetic", "kind_of_order_is_decided_in_this_method": false, "net_moment_μB_per_formula_unit": 0.0, "site_moments_μB": {"Ni": [1.75, -1.75]}, "with_spin_orbit": {"sizes_of_spin_moments_μB": {"Ni": 1.75}}, "without_it_on_the_same_k_points": {"sizes_of_spin_moments_μB": {"Ni": 1.75}}, "list_of_orders": [{"order": "spins opposed in 2/3 of the Ni–Ni pairs at 5.27 Å and 1/3 at 6.07 Å", "energy_meV_per_magnetic_atom": -0.2}, {"order": "spins opposed in 2/3 of the Ni–Ni pairs at 5.27 Å and half at 6.07 Å", "energy_meV_per_magnetic_atom": -0.2}, {"order": "the ground state's order (spins opposed in none of the Ni–Ni pairs at 5.27 Å and all at 6.07 Å)", "energy_meV_per_magnetic_atom": -0.1}, {"order": "spins opposed in 2/3 of the Ni–Ni pairs at 5.27 Å and 2/3 at 6.07 Å", "energy_meV_per_magnetic_atom": -0.1}, {"order": "parallel spins", "energy_meV_per_magnetic_atom": 0}]}, "ground_state": {"method": "r²SCAN+U", "program": "dft", "energy_above_hull_meV_per_atom": 22}, "notes_on_the_results": {"notes": ["By their coarse meshes of k-points, the list's energies can be several meV off.", "The lowest orders that were compared lie within 1 meV per magnetic atom of each other, so in this method the crystal would order only below about 10 K, if at all, unless other pairs of spins couple more strongly.", "The magnetic order is undecided, since the lowest states are too close to rank with confidence. One of them has a net moment of 2.0 μB per formula unit, and the values are for another. Spins are parallel out to 5.27 Å, and opposed in all of the Ni–Ni pairs at 6.07 Å and in all at 8.04 Å. The spins form alternating (001) layers, 5.3 Å apart.", "This is the lowest state found from seven collinear starts. The list's distances and energies, per Ni, are from rougher runs with fewer k-points, on the structure relaxed from parallel spins. With the full k-points, and relaxed only where that promised a gain, this state lies 0.1 meV per Ni below parallel spins. Relaxing this order promised next to no gain, so its structure is the one to which the parallel start relaxed. The order that is lowest in the list has no final run to set against this one, so the pattern of the opposed spins is in doubt. The gap depends on the order: in r²SCAN+U and on the same k-points, another state, with a net moment of 2.0 μB per formula unit, has a gap that is 0.18 eV narrower. In the rougher runs, an opposed order at −0.2 meV per Ni has a gap in r²SCAN+U that is 0.27 eV wider than parallel spins'. The list leaves out further states, from −0.1 up."]}}